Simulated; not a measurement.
{"formula": "NbRuSn", "space_group": "P-62m", "property": "Mössbauer parameters", "of": {"nucleus": "119Sn"}, "method": {"name": "r²SCAN", "program": "dft", "known_error": "In our tests its isomer shifts missed 27 measured ones by 0.12 mm/s on average, and its splittings were typically a quarter off, and too large for tin(II)."}, "notes": ["The parameters are for atoms at rest. Velocities are for the γ ray of 23.87 keV. The splitting has the sign of eQVzz, for the excited level's tabulated quadrupole moment Q of −132 mb (Stone, IAEA, INDC(NDS)-0833, 2021).", "The isomer shift is against CaSnO₃ or SnO₂, from the density at the nucleus by a straight line that is fitted to the measured shifts of 27 sites. How well it ranks similar crystals hasn't been tested.", "Spin–orbit coupling is left out, which can move the gradients at and beside Sn. In our tests it moved some heavy elements' by next to nothing, and Bi's in Bi₂Se₃ by over half."], "structure": {"cell": {"a": 7.621, "c": 3.084}, "sites": [["Nb", "3f", 0.3722, 0, 0], ["Ru", "1a", 0, 0, 0], ["Ru", "2d", "1/3", "2/3", 0.5], ["Sn", "3g", 0.708, 0, 0.5]], "relaxed_in": "r²SCAN", "starting_structure": "a calculated one from the Alexandria database"}, "values": {"sites": {"Sn": {"isomer_shift_mm_per_s": 1.44, "quadrupole_splitting_mm_per_s": -1.2, "Vzz_1e21_V_per_m2": 14.3, "asymmetry": 0.2, "Vzz_axis": "along c"}}}, "ground_state": {"method": "r²SCAN", "program": "dft", "energy_above_hull_meV_per_atom": 101, "magnetic_order": "none"}, "notes_on_the_results": {"notes": ["By Löwdin's projections, Sn's valence shell holds 1.22 s and 2.88 p electrons, of which the p orbital along the axis of Vzz holds 0.85 electrons, and the two across it 1.01 each on average. These counts move charge from anions to cations, so they compare only between sites with like neighbours, and to about 0.03 electron. In our tests an imbalance of under 0.2 electron followed the gradient poorly. In a few test crystals an s electron was worth about +3.6 mm/s of shift, and a p electron −0.4."]}, "run_times": {"this_property": ["r²SCAN single point with electric field gradients (9 atoms, 3,146 k-points): 27 s on 16 vCPUs (Intel Xeon).", "r²SCAN single point with electric field gradients (9 atoms, 1,701 k-points): 79 s on 4 vCPUs (Intel Xeon).", "r²SCAN single point (9 atoms, 784 k-points): 34 s on 4 vCPUs (AMD EPYC).", "Together these used 15 vCPU-minutes."]}}